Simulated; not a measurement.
{"formula": "Sr5YSe6", "space_group": "C2/m", "property": "orbital make-up of the electronic states", "method": {"name": "r²SCAN+rVV10, with Löwdin's projections of the states", "program": "our DFT code", "known_error": "In our tests on 61 crystals, our DFT code and VASP agreed within 0.05 eV on a centre and 1 point on a share nine times in ten, but another choice of orbitals often changes a share by 10 to 60% of itself, and typically moves a centre by 0.1 eV, or by 0.3 for an early metal's d and 0.7 for a metal's p."}, "notes": ["Our DFT code projects the states on free atoms' orbitals, made orthogonal by Löwdin's method, and our own script averages over energy, so counts and shares are approximate.", "A shell's centre is the mean energy of the middle 80% of its filled states, over all its element's atoms, and its marks are the means around their 10% and 90% points. Its count includes its share of the bonds, so a formally empty shell has one too.", "Energies are from the Fermi level, and states are counted down to −17 eV. A shell may have gaps between its marks, so its centre is a mean and needn't be a level. Weight in a distant band can pull a mark far out, and the centre too.", "Densities of states are of both spins, and are converged to about 5%, except beside narrow peaks and in dips. Those at the Fermi level are averaged over about 0.1 eV, so beside a steep edge they take in its tail.", "The rest of the states lies in shells that aren't named, such as most elements' outer s, or in no orbital, as between the atoms. Most metals' empty p shells aren't projected on, so their neighbours' counts and shares take in part of that weight.", "The empty d shell of Sr is projected on for the shares, and not for the counts.", "The d shells of Sr and Y are wide enough to take in part of the neighbours' states, so their weight in the filled states and at the Fermi level can be too high.", "These states are calculated without spin–orbit coupling, which would split Se 4p."], "structure": {"cell": {"a": 7.519, "b": 13.007, "c": 7.511, "beta": 109.51}, "sites": [["Sr", "2a", 0, 0, 0], ["Sr", "4g", 0, 0.3302, 0], ["Sr", "4h", 0, 0.166, 0.5], ["Y", "2d", 0, 0.5, 0.5], ["Se", "4i", 0.2624, 0, 0.7423], ["Se", "8j", 0.2399, 0.3403, 0.7409]], "relaxed_in": "r²SCAN+rVV10", "starting_structure": "a calculated one from the Alexandria database"}, "values": {"filled_shells": {"Y 4d": {"electrons_per_atom": 1.9, "centre_eV": null, "lower_mark_eV": null, "upper_mark_eV": -0.3}, "Se 4p": {"electrons_per_atom": 5.3, "centre_eV": -4.29, "lower_mark_eV": -5.3, "upper_mark_eV": -3.6}}, "states_at_the_fermi_level_per_eV_per_atom": 0.22, "mean_states_per_eV_per_atom_in_ranges_from_the_fermi_level": {"−1.5 to 0 eV": 0.056, "−0.3 to 0 eV": 0.17, "0 to 0.3 eV": 0.28, "0 to 1.5 eV": 0.44}, "shares_at_the_fermi_level_percent": {"Sr 4d": 59, "Y 4d": 31, "Se 4p": 6, "the rest": 4}, "states_at_the_fermi_level_per_eV_per_atom_of_its_element": {"Sr 4d": 0.31, "Y 4d": 0.8, "Se 4p": 0.027}}, "ground_state": {"method": "r²SCAN+rVV10", "program": "our DFT code", "energy_above_hull_meV_per_atom": 24, "magnetic_order": "none"}, "notes_on_the_results": {"notes": ["Part of Y 4d lies far down, among the s bands, which pull its lower mark down to −11.3 eV, and can pull its centre too, which comes out at −4.37 eV, so neither is given as a value.", "Within 1.5 eV of the Fermi level the density of states, per eV and atom and averaged over about 0.1 eV, is highest (0.73) at +1.45 eV. Unaveraged, it is under 0.002, as in a gap or a very light band, from about −3.00 to −0.65 eV.", "The remaining notes are on the crystal's structure and ground state.", "The ground state's Fermi level lies about 0.7 eV above a gap of about 2.3 eV, with 1 electron between them for every 12 atoms."]}, "run_times": {"this_property": ["Our DFT code, r²SCAN+rVV10 single point with density of states, 2 runs (12 atoms, 180 k-points, 1,210-point k-mesh for the density of states): 65 to 69 s each on 16 vCPUs (AMD EPYC).", "Of these, the runs added for the analysis of the shells (methods run: r²SCAN+rVV10) used 18 vCPU-minutes.", "Of these, the runs added for the analysis of the Fermi level (methods run: r²SCAN+rVV10) used 17 vCPU-minutes.", "A calculation may also rest on runs that weren't added for it."]}}